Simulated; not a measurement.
{"formula": "ScPdAu4", "space_group": "C2/m", "property": "relaxed structure and formation energy", "method": {"name": "r²SCAN", "program": "our DFT code", "known_error": "On alloys and other crystals with few anions or none in our tests, it missed measured formation enthalpies by 0.05 eV per atom and volumes by 1.5% on average. Its competing phases and elements may have used any of our builds. Put on one zero, their energies agreed within 0.13 meV per atom in nine of ten, but about one magnetic run in fifty ended in another state."}, "notes": ["A learned potential took the relaxation's first steps, and DFT finished it. No distortion of lower symmetry was looked for, except any that an order of spins or orbitals brings, so the crystal may be unstable against one.", "The values with spin–orbit coupling rest on a further run, with no atom moved. All the others leave it out. In our tests on six compounds, our DFT code and VASP differed by 0.01 eV per atom on average in the coupling's effect on the formation energy.", "The hull is built from a list of measured and predicted phases of these elements, in the same method. Most of those were relaxed by a learned potential and then loosely by DFT, which in a few left the potential's cell as it was.", "In our tests the cohesive energies of 22 transition metals missed by 0.4 eV per atom on average, and a compound carries its elements' errors in proportion.", "The states at the Fermi level are averaged over about 0.1 eV.", "A label such as Au1 counts that element's sites, in the structure's order.", "The formation energy is relative to hcp Sc (ferromagnetic in r²SCAN, unlike the real metal; the moments lower that metal by about 40 meV per Sc atom), fcc Pd (ferromagnetic in r²SCAN, unlike the real metal; the moments lower that metal by about 10 meV per Pd atom) and fcc Au.", "Our list of phases has no other structure of this formula, so none was compared."], "values": {"formation_energy_eV_per_atom": -0.499, "energy_above_hull_meV_per_atom": 44, "cohesive_energy_eV_per_atom": 4.13, "band_gap_eV": 0.0, "states_at_fermi_level_per_eV_per_atom": 0.42, "unenhanced_sommerfeld_coefficient_mJ_per_K2_per_mol_of_atoms": 0.99, "density_g_per_cm3": 15.07, "volume_Å3_per_atom": 17.25, "magnetic_order": "none", "formation_energy_with_spin_orbit_eV_per_atom": -0.513, "band_gap_with_spin_orbit_eV": 0.0, "states_at_fermi_level_with_spin_orbit_per_eV_per_atom": 0.4, "dimensions_of_bonding": 3, "is_polar": false, "nearest_neighbours_Å": {"Au–Au": 2.82, "Sc–Pd": 2.82}, "neighbours": {"Sc": "2 Pd at 2.82 Å and 10 Au (4 at 2.91 and 6 at 2.92 Å) [cuboctahedron]", "Pd": "2 Sc at 2.82 Å and 10 Au (4 at 2.91 and 6 at 2.92 Å) [cuboctahedron]", "Au1": "7 Au at 2.82 to 2.94 Å, 2 Pd at 2.91 Å and 3 Sc at 2.92 Å [cuboctahedron]", "Au2": "7 Au at 2.82 to 2.94 Å, 2 Sc at 2.91 Å and 3 Pd at 2.92 Å [cuboctahedron]"}, "lowest_mixture_of_other_formulas": [{"formula": "ScAu4", "space_group": "I4/m", "share_of_atoms": 0.476, "formation_energy_eV_per_atom": -0.582, "structure_is_from": "the Materials Project"}, {"formula": "ScPd2Au5", "space_group": "Pbam", "share_of_atoms": 0.381, "formation_energy_eV_per_atom": -0.454, "structure_is_by_analogy": true}, {"formula": "ScPd3Au2", "space_group": "Cmmm", "share_of_atoms": 0.143, "formation_energy_eV_per_atom": -0.645, "structure_is_from": "Alexandria"}], "energy_above_that_mixture_meV_per_atom": 44}, "structure": {"cell": {"a": 5.08, "b": 8.713, "c": 5.057, "beta": 112.38}, "sites": [["Sc", "2a", 0, 0, 0], ["Pd", "2d", 0, 0.5, 0.5], ["Au", "4g", 0, 0.3351, 0], ["Au", "4h", 0, 0.1652, 0.5]], "relaxed_in": "r²SCAN", "before_relaxation": {"source": "a calculated one from the Alexandria database", "space_group": "C2/m", "cell": {"a": 5.118, "b": 8.793, "c": 5.099, "beta": 112.1}, "sites": [["Sc", "2a", 0, 0, 0], ["Pd", "2d", 0, 0.5, 0.5], ["Au", "4g", 0, 0.3353, 0], ["Au", "4h", 0, 0.1653, 0.5]]}}, "notes_on_the_results": {"notes": ["No lower state came from starting with parallel or opposed spins."]}, "run_times": {"relaxation_and_ground_state": ["The learned potential PET-MAD, first guess at the structure, which DFT may not use (6 atoms): 13 s on 4 vCPUs (AMD EPYC).", "Our DFT code, r²SCAN single point, 8 runs (6 atoms): from 9 s (320 k-points, light settings) to 28 s (864 k-points) on 4 vCPUs (AMD EPYC), summing to 2.2 min.", "Our DFT code, r²SCAN single point, 4 runs (12 atoms, spin-polarised, light settings): from 9 s to 13 s (both of those: 160 k-points) on 16 vCPUs (AMD EPYC), summing to 45 s.", "Our DFT code, r²SCAN relaxation (6 atoms, 360 k-points, 6 steps): 11 s on 16 vCPUs (AMD EPYC).", "Our DFT code, r²SCAN single point with band energies (6 atoms, 8×8×8 k-mesh, bands at 631 k-points): 10 s on 16 vCPUs (AMD EPYC).", "Our DFT code, r²SCAN single point with density of states (6 atoms, 192 k-points, 1,536-point k-mesh for the density of states): 13 s on 16 vCPUs (AMD EPYC).", "Our DFT code, r²SCAN+SOC single point with density of states (6 atoms, 192 k-points, 1,536-point k-mesh for the density of states): 23 s on 16 vCPUs (AMD EPYC).", "Together these used 37 vCPU-minutes."]}}